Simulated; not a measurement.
{"series": "SiCl(CH3)3* → Si(CH3)3* + Cl*, on the clean faces of conductors", "what_changes": "the face", "about": "These values are gathered from the members' own records, and the series may have further members that aren't given here. A pair of members is compared in the methods that have both. The methods disagree on it if two put it in opposite orders, each by more than any stated margin, and it's otherwise too close to tell if one is within that margin. Signs are counted likewise. A percentage is null where the mean size is within the margin. Agreement between methods doesn't show that they're right.", "quantities": [{"quantity": "the reaction's energy, in eV", "methods_and_checks": ["Plane-wave PAW DFT. rev-vdW-DF2 made the structures and vibrations, from starts that learned potentials proposed, and r²SCAN+rVV10, optB88-vdW and RPBE are single points on those structures. optB88-vdW is close kin to rev-vdW-DF2, so their agreement shows little, and RPBE has no dispersion, so it binds large fragments too weakly. A star marks what is adsorbed. Each fragment is alone in its cell on a clean face, where a film that grows is crowded and rough. Energies are electronic, with no zero-point energy unless they say so. Against 9 binding energies of H, O and small molecules on Ru, Rh and Ir, derived from measurements, the mean absolute error was 0.33 eV (29% of the mean size) in rev-vdW-DF2, 0.49 (43%) in r²SCAN+rVV10, 0.33 (29%) in optB88-vdW and 0.29 (25%) in RPBE. In rev-vdW-DF2, all of them were too strong. RPBE's error is mostly that of NH₃ and two alkanes, which it binds too weakly or not at all. In rev-vdW-DF2, 7 differences between them of over 0.2 eV (0.61 on average) were 25% off, and 100% had the right sign. So rev-vdW-DF2 missed our pass mark (0.2 eV and 25%, with differences under 50% off and 85% right in sign). Trends between faces are barely tested. No measured case had a halogen, a precursor or a large ligand, or was on Mo or a compound."], "members": [{"member": "Co(0001)", "note": "SiCl(CH3)3* is taken as it lands from the gas, with no full bond from its Si to the slab. A form with one may be much lower, and may be the one in which it lands on another face.", "rev-vdW-DF2": -0.81, "r²SCAN+rVV10": -1.02, "optB88-vdW": -0.69, "RPBE": -0.26}, {"member": "Cu(111)", "note": "SiCl(CH3)3* is taken as it lands from the gas, with no full bond from its Si to the slab. A form with one may be much lower, and may be the one in which it lands on another face.", "rev-vdW-DF2": -0.13, "r²SCAN+rVV10": -0.44, "optB88-vdW": -0.04, "RPBE": 0.39}, {"member": "Ir(111)", "note": "SiCl(CH3)3* is taken as it lands from the gas, with no full bond from its Si to the slab. A form with one may be much lower, and may be the one in which it lands on another face.", "rev-vdW-DF2": -0.7, "r²SCAN+rVV10": -0.87, "optB88-vdW": -0.61, "RPBE": -0.22}, {"member": "Mo(110)", "note": "SiCl(CH3)3* is taken as it lands from the gas, with no full bond from its Si to the slab. A form with one may be much lower, and may be the one in which it lands on another face.", "rev-vdW-DF2": -1.63, "r²SCAN+rVV10": -1.81, "optB88-vdW": -1.45, "RPBE": -1.03}, {"member": "Ni(111)", "note": "SiCl(CH3)3* is taken as it lands from the gas, with no full bond from its Si to the slab. A form with one may be much lower, and may be the one in which it lands on another face.", "rev-vdW-DF2": -0.74, "r²SCAN+rVV10": -0.9, "optB88-vdW": -0.62, "RPBE": -0.19}, {"member": "Ru(0001)", "note": "SiCl(CH3)3* is taken as it lands from the gas, with no full bond from its Si to the slab. A form with one may be much lower, and may be the one in which it lands on another face.", "rev-vdW-DF2": -1.23, "r²SCAN+rVV10": -1.47, "optB88-vdW": -0.99, "RPBE": -0.53}, {"member": "W(110)", "note": "SiCl(CH3)3* is taken as it lands from the gas, with no full bond from its Si to the slab. A form with one may be much lower, and may be the one in which it lands on another face.", "rev-vdW-DF2": -1.52, "r²SCAN+rVV10": -1.81, "optB88-vdW": -1.29, "RPBE": -0.94}], "agreement": {"margin": 0.05, "all methods but RPBE": {"on_each_member's_sign": {"agree": 6, "disagree": 0, "too_close_to_tell": 1}, "on_each_pair's_order": {"agree": 19, "disagree": 0, "too_close_to_tell": 2}}, "all methods": {"on_each_member's_sign": {"agree": 6, "disagree": 1}, "on_each_pair's_order": {"agree": 18, "disagree": 0, "too_close_to_tell": 3}}, "r²SCAN+rVV10 against rev-vdW-DF2": {"on_each_member's_sign": {"agree": 7, "disagree": 0}, "on_each_pair's_order": {"agree": 19, "disagree": 0, "too_close_to_tell": 2}, "mean_difference": -0.223, "mean_absolute_difference_as_percent_of_the_mean_size": 23.1, "mean_absolute_difference_in_changes_between_members_as_percent_of_their_mean_size": 11.3}, "optB88-vdW against rev-vdW-DF2": {"on_each_member's_sign": {"agree": 6, "disagree": 0, "too_close_to_tell": 1}, "on_each_pair's_order": {"agree": 20, "disagree": 0, "too_close_to_tell": 1}, "mean_difference": 0.153, "mean_absolute_difference_as_percent_of_the_mean_size": 15.8, "mean_absolute_difference_in_changes_between_members_as_percent_of_their_mean_size": 11.9}, "RPBE against rev-vdW-DF2": {"on_each_member's_sign": {"agree": 6, "disagree": 1}, "on_each_pair's_order": {"agree": 19, "disagree": 0, "too_close_to_tell": 2}, "mean_difference": 0.569, "mean_absolute_difference_as_percent_of_the_mean_size": 58.9, "mean_absolute_difference_in_changes_between_members_as_percent_of_their_mean_size": 12.8}}}, {"quantity": "the barrier, as the rise from the reactants to the highest of them, the top and the products, in eV", "methods_and_checks": ["Plane-wave PAW DFT. rev-vdW-DF2 made the structures and vibrations, from starts that learned potentials proposed, and r²SCAN+rVV10, optB88-vdW and RPBE are single points on those structures. optB88-vdW is close kin to rev-vdW-DF2, so their agreement shows little, and RPBE has no dispersion, so it binds large fragments too weakly. A star marks what is adsorbed. Each fragment is alone in its cell on a clean face, where a film that grows is crowded and rough. Energies are electronic, with no zero-point energy unless they say so. Against 15 barriers of small molecules on Ru, Rh, Ir and NiAl, derived from measurements (three are those of functionals that match molecular beams, one of them RPBE), the mean absolute error was 0.41 eV (46% of the mean size) in rev-vdW-DF2, 0.50 (55%) in r²SCAN+rVV10, 0.35 (39%) in optB88-vdW and 0.16 (18%) in RPBE. On average rev-vdW-DF2 put the 7 from the gas 0.56 eV (77%) too low, the 5 splittings on the surface 0.29 eV (31%) too low and the 3 recombinations 0.28 eV (22%) too high. In rev-vdW-DF2, 29 differences between them of over 0.2 eV (0.87 on average) were 58% off, and 86% had the right sign. So rev-vdW-DF2 missed our pass mark (0.2 eV and 25%, with differences under 50% off and 85% right in sign). RPBE met it. Trends between faces are barely tested. No measured case had a halogen, a precursor or a large ligand, or was on Mo or a silicide."], "members": [{"member": "Co(0001)", "note": "SiCl(CH3)3* is taken as it lands from the gas, with no full bond from its Si to the slab. A form with one may be much lower, and may be the one in which it lands on another face.", "rev-vdW-DF2": 0.62, "r²SCAN+rVV10": 0.52, "optB88-vdW": 0.7, "RPBE": 0.97}, {"member": "Cu(111)", "note": "SiCl(CH3)3* is taken as it lands from the gas, with no full bond from its Si to the slab. A form with one may be much lower, and may be the one in which it lands on another face.", "rev-vdW-DF2": 1.0, "r²SCAN+rVV10": 0.97, "optB88-vdW": 1.05, "RPBE": 1.39}, {"member": "Ir(111)", "note": "SiCl(CH3)3* is taken as it lands from the gas, with no full bond from its Si to the slab. A form with one may be much lower, and may be the one in which it lands on another face.", "rev-vdW-DF2": 0.8, "r²SCAN+rVV10": 0.85, "optB88-vdW": 0.83, "RPBE": 1.08}, {"member": "Mo(110)", "note": "SiCl(CH3)3* is taken as it lands from the gas, with no full bond from its Si to the slab. A form with one may be much lower, and may be the one in which it lands on another face.", "rev-vdW-DF2": 0.36, "r²SCAN+rVV10": 0.39, "optB88-vdW": 0.42, "RPBE": 0.62}, {"member": "Ni(111)", "note": "SiCl(CH3)3* is taken as it lands from the gas, with no full bond from its Si to the slab. A form with one may be much lower, and may be the one in which it lands on another face.", "rev-vdW-DF2": 0.68, "r²SCAN+rVV10": 0.7, "optB88-vdW": 0.76, "RPBE": 1.06}, {"member": "Ru(0001)", "note": "SiCl(CH3)3* is taken as it lands from the gas, with no full bond from its Si to the slab. A form with one may be much lower, and may be the one in which it lands on another face.", "rev-vdW-DF2": 0.54, "r²SCAN+rVV10": 0.57, "optB88-vdW": 0.63, "RPBE": 0.87}, {"member": "W(110)", "note": "SiCl(CH3)3* is taken as it lands from the gas, with no full bond from its Si to the slab. A form with one may be much lower, and may be the one in which it lands on another face.", "rev-vdW-DF2": 0.44, "r²SCAN+rVV10": 0.44, "optB88-vdW": 0.52, "RPBE": 0.71}], "agreement": {"margin": 0.05, "all methods but RPBE": {"on_each_member's_sign": {"agree": 7, "disagree": 0}, "on_each_pair's_order": {"agree": 19, "disagree": 0, "too_close_to_tell": 2}}, "all methods": {"on_each_member's_sign": {"agree": 7, "disagree": 0}, "on_each_pair's_order": {"agree": 18, "disagree": 0, "too_close_to_tell": 3}}, "r²SCAN+rVV10 against rev-vdW-DF2": {"on_each_member's_sign": {"agree": 7, "disagree": 0}, "on_each_pair's_order": {"agree": 19, "disagree": 0, "too_close_to_tell": 2}, "mean_difference": 0.0, "mean_absolute_difference_as_percent_of_the_mean_size": 5.9, "mean_absolute_difference_in_changes_between_members_as_percent_of_their_mean_size": 21.6}, "optB88-vdW against rev-vdW-DF2": {"on_each_member's_sign": {"agree": 7, "disagree": 0}, "on_each_pair's_order": {"agree": 21, "disagree": 0}, "mean_difference": 0.0671, "mean_absolute_difference_as_percent_of_the_mean_size": 10.6, "mean_absolute_difference_in_changes_between_members_as_percent_of_their_mean_size": 9.4}, "RPBE against rev-vdW-DF2": {"on_each_member's_sign": {"agree": 7, "disagree": 0}, "on_each_pair's_order": {"agree": 20, "disagree": 0, "too_close_to_tell": 1}, "mean_difference": 0.323, "mean_absolute_difference_as_percent_of_the_mean_size": 50.9, "mean_absolute_difference_in_changes_between_members_as_percent_of_their_mean_size": 24.5}}}]}